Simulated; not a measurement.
{"formula": "HfCr3Ge2", "space_group": "P6_3/mmc", "property": "electric field gradients and quadrupole couplings", "method": {"name": "r²SCAN", "program": "dft", "known_error": "In our tests on 74 crystals, none a known magnet or with a U, 83 quadrupole couplings lay typically 10% from the measured ones, but small ones can be far off, and in four salts with nearly degenerate d orbitals Fe's Mössbauer splittings were mostly 1.6 to 3 times too large."}, "notes": ["The gradients are for atoms at rest. Vzz is the tensor's principal value of largest size. A coupling is the size of eQVzz/h, for the isotope's tabulated quadrupole moment Q (Stone, IAEA, INDC(NDS)-0833, 2021). A site's number counts its element's sites in the structure's order.", "Spin–orbit coupling is left out, which can move the gradients at and beside Hf. In our tests it moved some heavy elements' by next to nothing, and Bi's in Bi₂Se₃ by over half.", "The gradients are those of the magnetic state, whose order, uneven filling of the orbitals or slight distortion can give a site a gradient or an asymmetry that the structure's symmetry forbids. Where it makes a site's atoms differ, the largest is given. An NQR line leaves out the hyperfine field of that order, which would split it.", "The remaining notes are on the crystal's structure and ground state.", "r²SCAN puts the magnetic metals Cr, Fe and Co too low in energy beside many of their compounds, so one that has been made can seem unstable, most of all where that element is among its competing phases.", "r²SCAN can give a metal moments that are too large, or that the real one lacks, and can choose the wrong order.", "r²SCAN's large moments on Cr made several metals' volumes over 5% too large in our tests."], "caution": "Some of these results are doubtful; see the notes after them.", "structure": {"cell": {"a": 4.103, "c": 12.675}, "sites": [["Hf", "2b", 0, 0, 0.25], ["Cr", "2a", 0, 0, 0], ["Cr", "4f", "1/3", "2/3", 0.0718], ["Ge", "4f", "1/3", "2/3", 0.6314]], "relaxed_in": "r²SCAN", "starting_structure": "a guess, made by putting other elements into a known structure and scaling its cell"}, "values": {"sites": {"Hf": {"Vzz_1e21_V_per_m2": -12.2, "asymmetry": 0.0, "isotope": "177Hf", "quadrupole_coupling_size_MHz": 997, "highest_NQR_line_MHz": 214}, "Cr1": {"Vzz_1e21_V_per_m2": 3.1, "asymmetry": 0.0, "Vzz_axis": "along c", "isotope": "53Cr", "quadrupole_coupling_size_MHz": 11.2, "highest_NQR_line_MHz": 5.62}, "Cr2": {"Vzz_1e21_V_per_m2": 1.11, "asymmetry": 0.0, "Vzz_axis": "along c (towards a neighbouring Ge)", "isotope": "53Cr", "quadrupole_coupling_size_MHz": 4.01, "highest_NQR_line_MHz": 2.01}, "Ge": {"Vzz_1e21_V_per_m2": 4.96, "asymmetry": 0.0, "isotope": "73Ge", "quadrupole_coupling_size_MHz": 23.5, "highest_NQR_line_MHz": 3.92}}}, "ground_state": {"method": "r²SCAN", "program": "dft", "energy_above_hull_meV_per_atom": 102, "magnetic_order": "ferrimagnetic"}, "notes_on_the_results": {"notes": ["By Löwdin's projections, Cr1's d orbitals hold 5.05 electrons, and dxy + dx²−y² − (dxz + dyz)/2 − dz² is +0.08, with z along the axis of Vzz; Cr2's d orbitals hold 5.18 electrons, and dxy + dx²−y² − (dxz + dyz)/2 − dz² is −0.01, with z along the axis of Vzz. These counts move charge from anions to cations, so they compare only between sites with like neighbours, and to about 0.03 electron. A positive imbalance makes Vzz more positive, but uneven p orbitals, which aren't counted, often outweigh it.", "At Hf and Ge, a coarser mesh of k-points may change the gradient by up to a quarter, or by 0.04 × 10²¹ V/m² where it is small."]}, "run_times": {"this_property": ["r²SCAN single point with electric field gradients, 2 runs (12 atoms, spin-polarised): 19 s (576 k-points) and 53 s (1,280 k-points) on 16 vCPUs.", "r²SCAN single point (12 atoms, 576 k-points, spin-polarised): 17 s on 16 vCPUs (AMD EPYC).", "Together these used 24 vCPU-minutes."]}}